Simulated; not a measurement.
{"formula": "HfMo2O8", "space_group": "P-3m1", "property": "band gap", "method": {"name": "HSE06, without phonons or spin–orbit coupling, but for the values that name the coupling", "program": "dft"}, "notes": ["HSE06's band edges were sought on its k-mesh, at points where the ground state's bands lie at or near their edges, and where its own levels pointed to a narrower gap. So a place that symmetry doesn't fix is usually taken from those bands, and is only rough.", "The change that spin–orbit coupling makes to the gap is from HSE06 made self-consistent with it.", "Coordinates of k are in the reciprocal axes of the conventional cell."], "structure": {"cell": {"a": 5.878, "c": 5.637}, "sites": [["Hf", "1a", 0, 0, 0], ["Mo", "2d", "1/3", "2/3", 0.3065], ["O", "2d", "1/3", "2/3", 0.6082], ["O", "6i", 0.1669, 0.8331, 0.2066]], "relaxed_in": "r²SCAN+rVV10", "starting_structure": "a calculated one from the Open Quantum Materials Database"}, "values": {"band_gap_eV": 4.79, "gap_type": "indirect", "valence_top_at": "near k = (0, 0.33, 0.16)", "conduction_bottom_at": "Γ", "least_direct_gap_eV": 4.87, "least_direct_gap_at": "Γ", "band_gap_with_spin_orbit_eV": 4.73, "least_direct_gap_with_spin_orbit_eV": 4.79}, "ground_state": {"method": "r²SCAN+rVV10", "program": "dft", "energy_above_hull_meV_per_atom": 27, "band_gap_eV": 3.76, "band_gap_with_spin_orbit_eV": 3.69, "magnetic_order": "none"}, "notes_on_the_results": {"notes": ["The remaining notes are on the crystal's structure and ground state.", "The crystal lies 27 meV per atom above another structure of this formula, one from the Materials Project in space group C2/c."], "on_the_method": {"known_error": "In our tests on 35 oxides of early transition metals to which it gave over 4 eV, HSE06's gap was always wider than the measured one, mostly an edge of absorption, by 1.0 eV on average."}}, "run_times": {"this_property": ["HSE06 single point with band energies, 2 runs (11 atoms, bands at 1 k-point): 10 s (3×3×3 k-mesh) and 12 s (48 k-points) on 16 vCPUs (AMD EPYC).", "HSE06+SOC single point with band energies (11 atoms, 3×3×3 k-mesh, bands at 1 k-point): 32 s on 16 vCPUs (AMD EPYC).", "Together these used 14 vCPU-minutes."]}}